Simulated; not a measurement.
{"formula": "LiBaSbCl6", "space_group": "P312", "property": "relaxed structure and formation energy", "method": {"name": "r²SCAN+rVV10", "program": "dft"}, "notes": ["A learned potential took the relaxation's first steps, and DFT finished it. No distortion of lower symmetry was looked for, except any that an order of spins or orbitals brings, so the crystal may be unstable against one.", "The values with spin–orbit coupling rest on a further run, with no atom moved. All the others leave it out.", "The hull is built from a list of measured and predicted phases of these elements, in the same method. Most of those were relaxed by a learned potential and then loosely by DFT, which in a few left the potential's cell as it was.", "The formation energy is relative to bcc Li, bcc Ba, rhombohedral Sb and Cl₂ molecules.", "Our list of phases has no other structure of this formula, so none was compared.", "The gap of a halide in r²SCAN+rVV10 is typically 25 to 35% too narrow, by our tests.", "With spin–orbit coupling a gap in r²SCAN+rVV10 is usually too narrow, so it needn't be nearer the real one than the gap without."], "values": {"formation_energy_eV_per_atom": -1.903, "energy_above_hull_meV_per_atom": 68, "cohesive_energy_eV_per_atom": 3.52, "band_gap_eV": 3.56, "gap_is_direct": false, "least_direct_gap_eV": 3.6, "density_g_per_cm3": 3.07, "volume_Å3_per_atom": 28.77, "magnetic_order": "none", "formation_energy_with_spin_orbit_eV_per_atom": -1.898, "band_gap_with_spin_orbit_eV": 3.27, "least_direct_gap_with_spin_orbit_eV": 3.31, "dimensions_of_bonding": 3, "is_polar": false, "nearest_neighbours_Å": {"Li–Cl": 2.57, "Sb–Cl": 2.66, "Ba–Cl": 3.07}, "neighbours": {"Li": "6 Cl at 2.57 Å [LiCl₆ octahedron, angles 85 to 97°]", "Ba": "6 Cl at 3.07 Å [BaCl₆ octahedron]", "Sb": "6 Cl at 2.66 Å [SbCl₆ octahedron, angles 82 to 97°]", "Cl": "1 Li at 2.57 Å, 1 Sb at 2.66 Å and 1 Ba at 3.07 Å"}, "shortest_distances_of_other_pairs_Å": {"Li–Sb": 3.89}, "lowest_mixture_of_other_formulas": [{"formula": "SbCl3", "space_group": "Pnma", "share_of_atoms": 0.444, "formation_energy_eV_per_atom": -1.099, "structure_is_from": "the Materials Project"}, {"formula": "BaCl2", "space_group": "Pnma", "share_of_atoms": 0.333, "formation_energy_eV_per_atom": -3.03, "structure_is_from": "the Materials Project"}, {"formula": "LiCl", "space_group": "Fm-3m", "share_of_atoms": 0.222, "formation_energy_eV_per_atom": -2.126, "structure_is_from": "the Materials Project"}], "energy_above_that_mixture_meV_per_atom": 68}, "structure": {"cell": {"a": 6.737, "c": 6.587}, "sites": [["Li", "1a", 0, 0, 0], ["Ba", "1d", "1/3", "2/3", 0.5], ["Sb", "1e", "2/3", "1/3", 0], ["Cl", "6l", 0.323, 0.0303, 0.7723]], "relaxed_in": "r²SCAN+rVV10", "before_relaxation": {"source": "a calculated one from the Alexandria database", "space_group": "P312", "cell": {"a": 6.854, "c": 6.729}, "sites": [["Li", "1a", 0, 0, 0], ["Ba", "1d", "1/3", "2/3", 0.5], ["Sb", "1e", "2/3", "1/3", 0], ["Cl", "6l", 0.3267, 0.0294, 0.7765]]}}, "notes_on_the_results": {"notes": ["Through its 6 Cl, Li shares edges with 3 Sb, and corners with 6 Ba. Through its 6 Cl, Ba shares corners with 6 Li and 6 Sb. Through its 6 Cl, Sb shares edges with 3 Li, and corners with 6 Ba.", "No moments survive from a start with parallel spins.", "The band gap is indirect, from A to a point near k = (0.67, −0.33, 0.24). The least direct gap lies at a point near k = (0.67, −0.33, 0.24). Here k is in the reciprocal axes of the conventional cell."], "on_the_method": {"known_error": "On compounds with a large volume per atom in our tests, it missed measured formation enthalpies by 0.06 eV per atom and volumes by 1.7% on average. Its competing phases and elements may have used any of our builds. Put on one zero, their energies agreed within 0.13 meV per atom in nine of ten, but about one magnetic run in fifty ended in another state."}}, "run_times": {"relaxation_and_ground_state": ["The learned potential PET-MAD, first guess at the structure, which DFT may not use (9 atoms): 14 s on 4 vCPUs (AMD EPYC).", "r²SCAN+rVV10 single point, 3 runs (9 atoms): from 7 s (150 k-points) to 29 s (4×4×4 k-mesh, spin-polarised) on 4 vCPUs, summing to 43 s.", "r²SCAN+rVV10 relaxation (9 atoms, 4×4×4 k-mesh, 6 steps): 12 s on 4 vCPUs (AMD EPYC).", "r²SCAN+rVV10 single point with band energies, 2 runs (9 atoms, 4×4×4 k-mesh): 17 s (bands at 49 k-points) and 17 s (bands at 16 k-points) on 4 vCPUs.", "r²SCAN+rVV10+SOC single point with band energies, 2 runs (9 atoms, 3×3×3 k-mesh): 7 s (bands at 9 k-points) and 12 s (with a search for the band edges over many further k-points) on 16 vCPUs (Intel Xeon).", "Together these used 12 vCPU-minutes."]}}